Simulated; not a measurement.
{"formula": "Pu(HSO4)2(SO4)", "space_group": "P-1", "property": "Bader charges", "method": {"name": "r²SCAN+U (U = 1 eV on Pu), with Bader's analysis of the density", "program": "our DFT code", "known_error": "In our tests on over 100 crystals, our DFT code's and VASP's mean charges of an element differed by 0.01 e in the median, and by about 0.3 e at most, in perchlorates, where our DFT code's match a calculation with all the electrons."}, "notes": ["Sites are numbered by element in the order of the structure's list, and are given only where an element's atoms differ by 0.05 e or more.", "A Bader charge is not an oxidation state: in a salt it's usually smaller, and in an alloy it also counts how the atoms share the space.", "Our own script averages the atoms' charges, and gives any maximum of the density on a bond between two like atoms of a non-metal or metalloid to those atoms.", "The values leave out spin–orbit coupling.", "The remaining notes are on the crystal's structure and ground state.", "r²SCAN+U can choose the wrong magnetic order, or give one to a crystal that really has none."], "caution": "The crystal's structure or ground state is in some doubt; see the notes after the results.", "values": {"mean_charges_e": {"Pu": 2.81, "H": 0.67, "S": 4.12, "O": -1.38}, "charges_of_unlike_sites_e": {"O1": -1.4, "O2": -1.39, "O3": -1.38, "O4": -1.37, "O5": -1.29, "O6": -1.39, "O7": -1.4, "O8": -1.33, "O9": -1.38, "O10": -1.4, "O11": -1.38, "O12": -1.39}, "mean_basin_volumes_Å3": {"Pu": 14.8, "H": 1.5, "S": 3.4, "O": 14.9}}, "structure": {"cell": {"a": 5.678, "b": 8.93, "c": 9.388, "alpha": 64.59, "beta": 87.9, "gamma": 89.4}, "sites": [["Pu", "2i", 0.2429, 0.3231, 0.3266], ["H", "2i", 0.1299, 0.7653, 0.0936], ["H", "2i", 0.4407, 0.1687, 0.7799], ["S", "2i", 0.2499, 0.3964, 0.6898], ["S", "2i", 0.2579, 0.6915, 0.9195], ["S", "2i", 0.2619, 0.8789, 0.4055], ["O", "2i", 0.0117, 0.429, 0.7364], ["O", "2i", 0.0685, 0.7161, 0.8105], ["O", "2i", 0.0613, 0.7664, 0.4881], ["O", "2i", 0.1992, 0.0456, 0.3895], ["O", "2i", 0.2192, 0.8165, 0.9924], ["O", "2i", 0.2746, 0.433, 0.5233], ["O", "2i", 0.258, 0.5248, 0.0441], ["O", "2i", 0.2751, 0.2091, 0.792], ["O", "2i", 0.3091, 0.8782, 0.2523], ["O", "2i", 0.43, 0.4819, 0.7356], ["O", "2i", 0.4821, 0.7466, 0.8318], ["O", "2i", 0.4728, 0.8218, 0.5026]], "relaxed_in": "r²SCAN+U (U = 1 eV on Pu)", "starting_structure": "a guess, made by putting other elements into another crystal's structure, and relaxing or resizing it with learned potentials"}, "ground_state": {"method": "r²SCAN+U", "program": "our DFT code", "energy_above_hull_meV_per_atom": 0, "magnetic_order": "ferromagnetic", "kind_of_order_is_decided_in_this_method": false}, "notes_on_the_results": {"notes": ["The basins leave out 4% of the cell, where the density is under 0.001 electrons per bohr³.", "The remaining notes are on the crystal's structure and ground state.", "The ground state's moments on plutonium are the spins alone, without the orbital moments that spin–orbit coupling brings. The real moments on plutonium, and their order, may be quite different, or they may vanish.", "The magnetic order is undecided, since the lowest states are too close to rank with confidence."]}, "run_times": {"this_property": ["Our DFT code, r²SCAN+U single point with Bader charges (36 atoms, 96 k-points, spin-polarised): 2.5 min on 16 vCPUs (Intel Xeon)."]}}